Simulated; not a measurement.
{"formula": "PtAu2Sn4", "space_group": "C2/m", "property": "relaxed structure and formation energy", "method": {"name": "r²SCAN", "program": "dft", "known_error": "On alloys and other crystals with few anions or none in our tests, it missed measured formation enthalpies by 0.05 eV per atom and volumes by 1.5% on average. Its competing phases and elements may have used one too. Put on one zero, their energies agreed within 0.13 meV per atom in nine of ten, but about one magnetic run in fifty ended in another state."}, "notes": ["A learned potential took the relaxation's first steps, and DFT finished it. No distortion of lower symmetry was looked for, except any that an order of spins or orbitals brings, so the crystal may be unstable against one.", "The values with spin–orbit coupling rest on a further run, with no atom moved. All the others leave it out.", "The hull is built from a list of measured and predicted phases of these elements, in the same method. Most of those were relaxed by a learned potential and then loosely by DFT, which in a few left the potential's cell as it was.", "In our tests the cohesive energies of 22 transition metals missed by 0.4 eV per atom on average, and a compound carries its elements' errors in proportion.", "The states at the Fermi level are averaged over about 0.1 eV.", "A label such as Sn1 counts that element's sites, in the structure's order.", "The formation energy is relative to fcc Pt, fcc Au and grey Sn.", "Our list of phases has no other structure of this formula, so none was compared.", "r²SCAN puts grey tin, the reference for Sn, about 0.1 eV per atom too far below white tin, the metal (against the real difference in Mehl et al., arXiv:2010.07168). So a metal's formation energy can be about 0.1 eV too high for each Sn atom, as our fit to measured intermetallics also finds, with a wide scatter. That changes its energy above the hull only where elemental Sn is a competing phase."], "values": {"formation_energy_eV_per_atom": -0.259, "energy_above_hull_meV_per_atom": 7, "cohesive_energy_eV_per_atom": 3.91, "band_gap_eV": 0.0, "states_at_fermi_level_per_eV_per_atom": 0.33, "unenhanced_sommerfeld_coefficient_mJ_per_K2_per_mol_of_atoms": 0.79, "density_g_per_cm3": 10.92, "volume_Å3_per_atom": 23.1, "magnetic_order": "none", "formation_energy_with_spin_orbit_eV_per_atom": -0.259, "band_gap_with_spin_orbit_eV": 0.0, "states_at_fermi_level_with_spin_orbit_per_eV_per_atom": 0.34, "dimensions_of_bonding": 3, "is_polar": false, "nearest_neighbours_Å": {"Pt–Sn": 2.72, "Au–Sn": 2.75}, "neighbours": {"Pt": "6 Sn at 2.72 Å and 2 Au at 2.93 Å", "Au": "6 Sn (3 at 2.75, 1 at 2.87 and 2 at 2.89 Å) and 1 Pt at 2.93 Å", "Sn1": "1 Pt at 2.72 Å, 3 Au (2 at 2.75 and 1 at 2.87 Å) and 1 Sn at 3.01 Å", "Sn2": "2 Pt at 2.72 Å and 3 Au (1 at 2.75 and 2 at 2.89 Å)"}, "shortest_distances_of_other_pairs_Å": {"Au–Au": 3.84}, "lowest_mixture_of_other_formulas": [{"formula": "Pt2AuSn4", "space_group": "R-3m", "share_of_atoms": 0.5, "formation_energy_eV_per_atom": -0.412, "structure_is_by_analogy": true}, {"formula": "Au2Sn3", "space_group": "Pnma", "share_of_atoms": 0.357, "formation_energy_eV_per_atom": -0.115, "structure_is_from": "our own calculations"}, {"formula": "AuSn", "space_group": "P6_3/mmc", "share_of_atoms": 0.143, "formation_energy_eV_per_atom": -0.13, "structure_is_from": "the Materials Project"}], "energy_above_that_mixture_meV_per_atom": 7}, "structure": {"cell": {"a": 12.905, "b": 4.222, "c": 6.872, "beta": 120.25}, "sites": [["Pt", "2a", 0, 0, 0], ["Au", "4i", 0.2625, 0, 0.2793], ["Sn", "4i", 0.1034, 0, 0.4567], ["Sn", "4i", 0.3764, 0, 0.0316]], "relaxed_in": "r²SCAN", "before_relaxation": {"source": "a calculated one from the Alexandria database", "space_group": "C2/m", "cell": {"a": 13.064, "b": 4.246, "c": 6.951, "beta": 120.28}, "sites": [["Pt", "2a", 0, 0, 0], ["Au", "4i", 0.2623, 0, 0.2803], ["Sn", "4i", 0.1027, 0, 0.4553], ["Sn", "4i", 0.3766, 0, 0.0336]]}}, "notes_on_the_results": {"notes": ["The relaxed crystal is itself among the listed phases, one from Alexandria.", "No lower state came from starting with parallel spins."]}, "run_times": {"relaxation_and_ground_state": ["The learned potential PET-MAD, first guess at the structure, which DFT may not use (7 atoms): 16 s on 4 vCPUs (AMD EPYC).", "r²SCAN single point, 4 runs (7 atoms): from 15 s to 27 s (both of those: 225 k-points, spin-polarised, light settings) on 4 vCPUs (AMD EPYC), summing to 77 s.", "r²SCAN single point (7 atoms, 560 k-points): 13 s on 16 vCPUs (AMD EPYC).", "r²SCAN relaxation, 2 runs (7 atoms): 17 s (240 k-points, 6 steps) and 27 s (560 k-points, 5 steps) on 16 vCPUs (AMD EPYC).", "r²SCAN single point with band energies (7 atoms, 288 k-points, bands at 372 k-points): 17 s on 16 vCPUs (AMD EPYC).", "r²SCAN single point with density of states (7 atoms, 135 k-points, 1,080-point k-mesh for the density of states): 14 s on 16 vCPUs (AMD EPYC).", "r²SCAN+SOC single point with density of states (7 atoms, 135 k-points, 1,080-point k-mesh for the density of states): 39 s on 16 vCPUs (AMD EPYC).", "Together these used 40 vCPU-minutes."]}}